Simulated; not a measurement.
{"formula": "SBr3Cl", "space_group": "Pmn2_1", "property": "effective masses", "method": {"name": "r²SCAN+rVV10 without spin–orbit coupling or phonons, as the bare bands' conductivity masses, averaged over each edge's carriers at 300 K", "program": "The DFT code and BoltzTraP2 26.3.1", "known_error": "In our tests against HSE06 with spin–orbit coupling, r²SCAN's mean masses were 8% off for the electrons of 12 semiconductors and 13% off for the holes of nine, which were mostly too light."}, "notes": ["A carrier's mass is the harmonic mean over directions.", "The distance to the next band is the least at one k-point, among the states within 0.1 eV of the edge.", "Spin–orbit coupling splits a degenerate valence top, and can make the holes' density-of-states mass lighter.", "Values are capped at 50 mₑ. A heavier mass is only rough, and the interpolation's noise can make it far too light.", "Coordinates of k are in the reciprocal axes of the conventional cell.", "The remaining notes are on the crystal's structure and ground state.", "The gap of a halide in r²SCAN+rVV10 is typically 25 to 35% too narrow, by our tests."], "caution": "The crystal's structure or ground state is in some doubt; see the notes after the results.", "values": {"electron_mass_mₑ": 1.8, "electron_masses_by_direction_mₑ": {"along c": 1.2, "along a": 1.2, "along b": "over 50"}, "electron_density_of_states_mass_mₑ": 4.9, "effective_density_of_conduction_states_at_300_K_per_cm3": 2.8e+20, "conduction_bottom_at": "near k = (0.44, 0.42, 0)", "distance_to_the_next_conduction_band_eV": 0.0, "hole_mass_mₑ": 1.0, "hole_masses_by_direction_mₑ": {"along a": 0.48, "along c": 1.1, "along b": "over 50"}, "hole_density_of_states_mass_mₑ": 3.2, "effective_density_of_valence_states_at_300_K_per_cm3": 1.4e+20, "valence_top_at": "zone-boundary point k = (0.5, 0, 0.5)", "distance_to_the_next_valence_band_eV": 0.0}, "structure": {"cell": {"a": 7.741, "b": 8.243, "c": 4.969}, "sites": [["S", "2a", 0, 0.1843, 0], ["Br", "2a", 0, 0.8066, 0.1499], ["Br", "4b", 0.2317, 0.1928, 0.2952], ["Cl", "2a", 0, 0.4131, 0.8559]], "relaxed_in": "r²SCAN+rVV10", "starting_structure": "a calculated one from the Alexandria database"}, "ground_state": {"method": "r²SCAN+rVV10", "program": "dft", "energy_above_hull_meV_per_atom": 16, "magnetic_order": "none"}, "notes_on_the_results": {"notes": ["Electrons, whose edge lies at a point near k = (0.44, 0.42, 0): 1.20 mₑ along c, 1.22 along a and 120 along b, with a harmonic mean of 1.80. Their density-of-states mass, with all bands and valleys, is 4.94 mₑ. At the edge's own wavevector, the next band lies 0.04 eV higher. Among the states within 0.1 eV of the edge, that vertical distance falls to zero.", "Holes, whose edge lies at the zone-boundary point k = (0.5, 0, 0.5): 0.48 mₑ along a, 1.15 along c and 88 along b, with a harmonic mean of 1.01. Their density-of-states mass, with all bands and valleys, is 3.16 mₑ. Two bands meet at the edge, to within 5 meV.", "The remaining notes are on the crystal's structure and ground state.", "The crystal's relaxation moved far from the starting structure.", "Another structure of this formula, one from Alexandria in space group Ama2, lies 15 meV per atom below the crystal."]}, "run_times": {"this_property": ["r²SCAN+rVV10 single point with band energies, 5 runs (10 atoms, 45 k-points): from 6 s (bands at 40 k-points) to 25 s (bands at 320 k-points) on 16 vCPUs (Intel Xeon), summing to 85 s.", "r²SCAN+rVV10 single point with band energies, 2 runs (10 atoms, 45 k-points): 10 s (bands at 1 k-point) and 16 s (bands at 29 k-points) on 4 vCPUs (Intel Xeon).", "BoltzTraP2, band interpolation and Boltzmann transport (10 atoms, 8 bands, 506 irreducible k-points): 18 s on 4 vCPUs (AMD EPYC).", "Together these used 26 vCPU-minutes."]}}